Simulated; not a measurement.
{"formula": "Pd9InGa2", "space_group": "P4/mmm", "property": "relaxed structure and formation energy", "method": {"name": "r²SCAN", "program": "dft", "known_error": "On alloys and other crystals with few anions or none in our tests, it missed measured formation enthalpies by 0.05 eV per atom and volumes by 1.5% on average. Its competing phases and elements may have used any of our builds. Put on one zero, their energies agreed within 0.13 meV per atom in nine of ten, but about one magnetic run in fifty ended in another state."}, "notes": ["A learned potential took the relaxation's first steps, and DFT finished it. No distortion of lower symmetry was looked for, except any that an order of spins or orbitals brings, so the crystal may be unstable against one.", "The hull is built from a list of measured and predicted phases of these elements, in the same method. Most of those were relaxed by a learned potential and then loosely by DFT, which in a few left the potential's cell as it was.", "In our tests the cohesive energies of 22 transition metals missed by 0.4 eV per atom on average, and a compound carries its elements' errors in proportion.", "The states at the Fermi level are averaged over about 0.1 eV.", "A label such as Pd1 counts that element's sites, in the structure's order.", "The formation energy is relative to fcc Pd (ferromagnetic in r²SCAN, unlike the real metal; the moments lower that metal by about 10 meV per Pd atom), tetragonal In and α-Ga.", "Our list of phases has no other structure of this formula, so none was compared."], "values": {"formation_energy_eV_per_atom": -0.452, "energy_above_hull_meV_per_atom": 54, "cohesive_energy_eV_per_atom": 4.2, "band_gap_eV": 0.0, "states_at_fermi_level_per_eV_per_atom": 0.78, "unenhanced_sommerfeld_coefficient_mJ_per_K2_per_mol_of_atoms": 1.83, "density_g_per_cm3": 11.1, "volume_Å3_per_atom": 15.11, "magnetic_order": "none", "dimensions_of_bonding": 3, "is_polar": false, "nearest_neighbours_Å": {"Pd–Ga": 2.73, "Pd–Pd": 2.73, "Pd–In": 2.78}, "neighbours": {"Pd1": "4 In at 2.78 Å and 8 Pd at 2.85 Å [cuboctahedron]", "Pd2": "8 Pd (4 at 2.73 and 4 at 2.78 Å) and 4 Ga at 2.74 Å [cuboctahedron]", "Pd3": "8 Pd at 2.73 Å and 4 Ga at 2.78 Å [cuboctahedron]", "Pd4": "2 Ga at 2.73 Å, 8 Pd (2 at 2.73, 4 at 2.78 and 2 at 2.85 Å) and 2 In at 2.85 Å [cuboctahedron]", "In": "12 Pd (4 at 2.78 and 8 at 2.85 Å) [cuboctahedron]", "Ga": "12 Pd (4 at 2.73, 4 at 2.74 and 4 at 2.78 Å) [cuboctahedron]"}, "shortest_distances_of_other_pairs_Å": {"Ga–Ga": 3.81, "In–In": 3.93, "In–Ga": 3.95}, "lowest_mixture_of_other_formulas": [{"formula": "Pd13Ga5", "space_group": "C2/m", "share_of_atoms": 0.6, "formation_energy_eV_per_atom": -0.558, "structure_is_from": "the Materials Project"}, {"formula": "Pd4In", "space_group": "I4/m", "share_of_atoms": 0.333, "formation_energy_eV_per_atom": -0.414, "structure_is_from": "our own calculations"}, {"formula": "Pd3In", "space_group": "I4/mmm", "share_of_atoms": 0.067, "formation_energy_eV_per_atom": -0.503, "structure_is_from": "the Materials Project"}], "energy_above_that_mixture_meV_per_atom": 54}, "structure": {"cell": {"a": 3.935, "c": 11.708}, "sites": [["Pd", "1a", 0, 0, 0], ["Pd", "2e", 0, 0.5, 0.5], ["Pd", "2g", 0, 0, 0.338], ["Pd", "4i", 0, 0.5, 0.1759], ["In", "1c", 0.5, 0.5, 0], ["Ga", "2h", 0.5, 0.5, 0.3373]], "relaxed_in": "r²SCAN", "before_relaxation": {"source": "a calculated one from the Alexandria database", "space_group": "P4/mmm", "cell": {"a": 3.976, "c": 11.799}, "sites": [["Pd", "1a", 0, 0, 0], ["Pd", "2e", 0, 0.5, 0.5], ["Pd", "2g", 0, 0, 0.338], ["Pd", "4i", 0, 0.5, 0.1758], ["In", "1c", 0.5, 0.5, 0], ["Ga", "2h", 0.5, 0.5, 0.3372]]}}, "notes_on_the_results": {"notes": ["No lower state came from starting with parallel or opposed spins."]}, "run_times": {"relaxation_and_ground_state": ["The learned potential PET-MAD, first guess at the structure, which DFT may not use (12 atoms): 11 s on 4 vCPUs (Intel Xeon).", "r²SCAN single point, 15 runs (12 atoms): from 10 s (50 k-points, spin-polarised) to 67 s (243 k-points, spin-polarised, light settings) on 4 vCPUs (Intel Xeon), summing to 9.8 min.", "r²SCAN single point, 4 runs (12 atoms, 243 k-points, spin-polarised, light settings): 9 to 12 s each on 16 vCPUs (AMD EPYC), summing to 42 s.", "r²SCAN relaxation (12 atoms, 196 k-points, 4 steps): 11 s on 16 vCPUs (AMD EPYC).", "r²SCAN single point with band energies (12 atoms, 256 k-points, bands at 126 k-points): 12 s on 16 vCPUs (AMD EPYC).", "Together these used 57 vCPU-minutes."]}}